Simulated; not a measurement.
{"formula": "Rb2AuF4", "space_group": "P4/mmm", "property": "Mössbauer parameters", "of": {"nucleus": "197Au"}, "method": {"name": "r²SCAN", "program": "dft", "known_error": "Those of linear gold(I) were 11 to 38% too small, and those of square-planar gold(III) up to 1.9 mm/s off, most of all where the measured one is near zero. These runs use the DFT code's usual PAW data, as the ground state did."}, "notes": ["The hyperfine field rests on the calculated magnetic order, leaves out its orbital and dipolar parts, which can be as large, and isn't given as a value. It has hardly been tested at this nucleus, and may be several times off.", "Spin–orbit coupling is left out, which can move the gradients at and beside Au. In our tests it moved some heavy elements' by next to nothing, and Bi's in Bi₂Se₃ by over half.", "The gradients are those of the magnetic state, whose order, uneven filling of the orbitals or slight distortion can give a site a gradient or an asymmetry that the structure's symmetry forbids.", "The line was fitted to shifts from −1.47 to +2.45 mm/s, so one outside that range may be further off.", "The remaining notes are on the crystal's structure and ground state.", "r²SCAN can choose the wrong magnetic order, or give one to a crystal that really has none."], "caution": "The crystal's structure or ground state is in some doubt; see the notes after the results.", "structure": {"cell": {"a": 6.486, "c": 3.595}, "sites": [["Rb", "2e", 0, 0.5, 0.5], ["Au", "1a", 0, 0, 0], ["F", "4j", 0.2278, 0.2278, 0]], "relaxed_in": "r²SCAN", "starting_structure": "a calculated one from the Alexandria database"}, "values": {"sites": {"Au": {"isomer_shift_mm_per_s": null, "quadrupole_splitting_mm_per_s": 2.41, "Vzz_1e21_V_per_m2": 22.7, "asymmetry": 0, "Vzz_axis": "along c", "contact_hyperfine_field_T": null}}}, "ground_state": {"method": "r²SCAN", "program": "dft", "energy_above_hull_meV_per_atom": 49, "magnetic_order": "antiferromagnetic"}, "notes_on_the_results": {"notes": ["The parameters are for atoms at rest. Velocities are for the γ ray of 77.3 keV. The splitting has the sign of eQVzz, for the ground level's tabulated quadrupole moment Q of +547 mb (Stone, IAEA, INDC(NDS)-0833, 2021).", "At Au the isomer shift comes out as −2.57 mm/s.", "At Au the calculation gives a contact hyperfine field of size 175.3 T.", "By Löwdin's projections in the DFT code, Au's d orbitals hold 9.25 electrons, and dxy + dx²−y² − (dxz + dyz)/2 − dz² is −0.44, with z along the axis of Vzz. These counts move charge from anions to cations, so they compare only between sites with like neighbours, and to about 0.03 electron. A positive imbalance makes Vzz more positive, but uneven p orbitals, which aren't counted, often outweigh it.", "The isomer shift is against a source in Pt, from the density at the nucleus by a straight line that is fitted to the measured shifts of 12 sites. It misses those by nearly a fifth of their range, so the shift isn't given as a value.", "The remaining notes are on the crystal's structure and ground state.", "Without a U, the gap in r²SCAN of a compound with moments on an open d shell can be several times too narrow."]}, "run_times": {"this_property": ["r²SCAN single point with electric field gradients (14 atoms, 160 k-points, spin-polarised): 60 s on 4 vCPUs (Intel Xeon).", "r²SCAN single point (14 atoms, 160 k-points, spin-polarised): 49 s on 4 vCPUs (Intel Xeon).", "Together these used 7.3 vCPU-minutes."]}}